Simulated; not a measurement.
{"formula": "Pd2HfIn", "space_group": "Fm-3m", "property": "electron–phonon coupling and superconductivity", "method": {"name": "Harmonic phonons and their coupling to the electrons by linear response in r²SCAN, without spin–orbit coupling, and then the isotropic Eliashberg equations, with an assumed μ* of 0.13, the conventional value (arXiv:cond-mat/9604124), which we take at the phonons' root mean square energy", "program": "dft", "known_error": "In our tests on 39 superconductors it gave 0.3 to 5.5 times the measured transition temperature, and typically 1.3 times, on 20 its λ was typically 1.5 times the value inferred from experiment, and a few metals that hardly superconduct, or don't, got transitions of up to 12 K."}, "notes": ["The mesh of phonons stands for a supercell 19 Å wide. The electrons' smearing of 0.4 eV, with which the phonons were calculated, can hide a weak charge-density wave. For the sums over the Fermi surface, the phonons and their coupling were interpolated onto a much denser mesh.", "Our own script gets the gap at 0 K, which is Δ and not 2Δ, from the isotropic transition by Mitrović's fit, the coherence length from that gap, and the penetration depth from λ and the plasma energy, as means over directions for a crystal without defects."], "values": {"electron_phonon_coupling_lambda": 0.85, "lambda_by_the_element_that_moves": {"Pd": 0.53, "Hf": 0.17, "In": 0.15}, "three_lowest_branches_share_of_lambda_percent": 67, "most_strongly_coupled_share_of_the_zone_that_gives_half_of_lambda_percent": 33, "superconducting_temperature_K": 3.2, "superconducting_temperature_at_other_mu_star_K": {"0.10": 4.0, "0.16": 2.4}, "superconducting_temperature_anisotropic_K": 3.4, "superconducting_temperature_by_mcmillans_formula_K": 3.4, "superconducting_temperature_by_allen_and_dynes_formula_K": 3.6, "superconducting_gap_meV": 0.51, "gap_spread_percent": 56, "london_penetration_depth_nm": 58, "coherence_length_nm": 110, "sommerfeld_coefficient_with_phonon_enhancement_mJ_per_K2_per_mol_of_formula_units": 9.6, "states_of_both_spins_at_fermi_level_per_eV_per_atom": 0.55, "plasma_energy_eV": 4.6, "root_mean_square_fermi_speed_1e6_m_per_s": 0.51, "coupling_weighted_logarithmic_mean_phonon_energy_meV": 6.7, "coupling_weighted_root_mean_square_phonon_energy_meV": 9.2, "lambda_times_mean_square_phonon_energy_meV2": 72, "phonon_energy_below_which_half_of_lambda_lies_meV": 7.3, "highest_phonon_energy_meV": 21}, "measured": ["Measured: electron–phonon coupling constant 0.58 (polycrystal, by McMillan's formula, inverted McMillan formula from Tc and the Debye temperature).", "Measured: superconducting temperature 2.3 K (Heusler, polycrystal, magnetic onset at 2.5 mT, magnetization).", "Measured: superconducting temperature 2.4 K (Heusler, polycrystal, resistive midpoint, resistivity).", "Measured: superconducting temperature 2.4 K (Heusler, polycrystal, bulk transition; broad onset already at about 3.1 K, resistivity)."], "structure": {"cell": {"a": 6.546}, "sites": [["Pd", "8c", 0.25, 0.25, 0.25], ["Hf", "4a", 0, 0, 0], ["In", "4b", 0.5, 0.5, 0.5]], "relaxed_in": "r²SCAN", "starting_structure": "a calculated one from the Materials Cloud three-dimensional crystals database, as copied in the data set Massive Atomic Diversity"}, "ground_state": {"method": "r²SCAN", "program": "dft", "energy_above_hull_meV_per_atom": 0, "magnetic_order": "none"}, "notes_on_the_results": {"notes": ["The anisotropic transition temperature is from equations that let the gap vary over the Fermi surface, and follow the density of states away from the Fermi level. At a quarter of that temperature, the middle 90% of the states at the Fermi level have gaps of 0.33 to 0.62 meV, a spread of 56% of their mean.", "With an eighth of the points on the mesh for the Fermi surface, λ comes out 2% lower, and the transition 0.1 K lower. The full mesh's density of states is within 3% of the converged one. There were 2 runs, in which the phonons' mesh, the k-points and the Fermi surface's mesh stood for supercells of the following widths. At 14, 42 and 102 Å, the softest phonons depended much on their interpolation, and λ was 0.84. The run at 19, 37 and 111 Å gave this result."]}, "run_times": {"this_property": ["r²SCAN single point (4 atoms, 5×5×5 k-mesh): 4 s on 4 vCPUs (AMD EPYC).", "r²SCAN relaxation, 2 runs (4 atoms): 7 s (8×8×8 k-mesh, 2 steps) and 15 s (14×14×14 k-mesh, 4 steps) on 4 vCPUs (AMD EPYC).", "r²SCAN DFPT electron–phonon coupling with its ground state, Boltzmann resistivity and Eliashberg equations, 2 runs (4 atoms): 15 min (9×9×9 k-mesh, 3×3×3 q-mesh, 22×22×22 fine k- and q-mesh) and 35 min (8×8×8 k-mesh, 4×4×4 q-mesh, 24×24×24 fine k- and q-mesh) on 16 vCPUs (AMD EPYC).", "Together these used 13 vCPU-hours."]}}